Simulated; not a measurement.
{"formula": "Sr4Ru4O11", "space_group": "P1", "property": "Bader charges", "method": {"name": "r²SCAN, with Bader's analysis of the density", "program": "our DFT code", "known_error": "In our tests on over 100 crystals, our DFT code's and VASP's mean charges of an element differed by 0.01 e in the median, and by about 0.3 e at most, in perchlorates, where our DFT code's match a calculation with all the electrons."}, "notes": ["Sites are numbered by element in the order of the structure's list, and are given only where an element's atoms differ by 0.05 e or more.", "A Bader charge is not an oxidation state: in a salt it's usually smaller, and in an alloy it also counts how the atoms share the space.", "Our own script averages the atoms' charges, and gives any maximum of the density on a bond between two like atoms of a non-metal or metalloid to those atoms.", "Electrons between the atoms, as in an electride, count as an atom's unless the density has a maximum there.", "The remaining notes are on the crystal's structure and ground state.", "Without a U, r²SCAN can turn an insulating oxide or halide with moments into a metal.", "r²SCAN can give a metal moments that are too large, or that the real one lacks, and can choose the wrong order."], "caution": "The crystal's structure or ground state is in some doubt; see the notes after the results.", "structure": {"cell": {"a": 5.564, "b": 5.57, "c": 7.833, "alpha": 90.31, "beta": 89.63, "gamma": 90.47}, "sites": [["Sr", "1a", 0, 0, 0], ["Sr", "1a", 0.0138, -0.0119, 0.498], ["Sr", "1a", 0.4761, 0.4753, 1.0025], ["Sr", "1a", 0.4897, 0.4635, 0.4961], ["Ru", "1a", -0.0152, 0.4887, 0.749], ["Ru", "1a", -0.0143, 0.4842, 0.249], ["Ru", "1a", 0.4969, 0.973, 0.2493], ["Ru", "1a", 0.5064, 0.9667, 0.7492], ["O", "1a", -0.0589, 0.456, 0.9945], ["O", "1a", 0.2116, 0.7582, 0.2155], ["O", "1a", 0.24, 0.736, 0.7885], ["O", "1a", 0.2686, 0.2562, 0.2507], ["O", "1a", 0.2418, 0.2404, 0.7477], ["O", "1a", 0.4692, 0.9271, 0.5036], ["O", "1a", 0.542, 0.0052, 0.9952], ["O", "1a", 0.7027, 0.69, 0.2473], ["O", "1a", 0.7473, 0.2226, 0.7098], ["O", "1a", 0.7705, 0.1983, 0.2827], ["O", "1a", 1.0118, 0.5334, 0.5034]], "relaxed_in": "r²SCAN", "starting_structure": "a calculated one from the Open Quantum Materials Database"}, "values": {"mean_charges_e": {"Sr": 1.62, "Ru": 1.59, "O": -1.16}, "charges_of_unlike_sites_e": {"Ru1": 1.45, "Ru2": 1.76, "Ru3": 1.77, "Ru4": 1.37, "O1": -1.16, "O2": -1.16, "O3": -1.17, "O4": -1.21, "O5": -1.13, "O6": -1.17, "O7": -1.17, "O8": -1.13, "O9": -1.17, "O10": -1.16, "O11": -1.16}, "mean_basin_volumes_Å3": {"Sr": 15.7, "Ru": 12.5, "O": 11.8}}, "ground_state": {"method": "r²SCAN", "program": "our DFT code", "energy_above_hull_meV_per_atom": 98, "magnetic_order": "ferromagnetic"}, "notes_on_the_results": {"notes": ["The remaining notes are on the crystal's structure and ground state.", "The crystal's relaxation moved far from the starting structure.", "The crystal's structure is within 0.1 Å of space group C2.", "Another structure of this formula, one built by analogy with a form of Sr₄Fe₄O₁₁, in space group Cmmm, lies 8 meV per atom below the crystal.", "The ground state leaves out spin–orbit coupling, which is strong on Ru, and can change or remove the moments, and with them the order and any gap."]}, "run_times": {"this_property": ["Our DFT code, r²SCAN single point with Bader charges (19 atoms, 400 k-points, spin-polarised): 3.1 min on 16 vCPUs (AMD EPYC)."]}}